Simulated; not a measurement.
{"formula": "C22H28N2O6", "space_group": "P-1", "property": "spin–orbit splittings at the band edges", "method": {"name": "r²SCAN with spin–orbit coupling", "program": "dft", "known_error": "In our tests on 11 semiconductors with no atom heavier than tellurium, r²SCAN's split-off energies were typically 5% under the measured ones (in Carrier and Wei, arXiv:cond-mat/0403409), while its gaps are usually too narrow, and its spin splittings have had only one test against measurement (Sakano et al., arXiv:1205.3005)."}, "notes": ["The bands, and so the gap, were made self-consistent with spin–orbit coupling, with no atom moved.", "The crystal has an inversion, which with time reversal keeps every level twofold, so no band's spins are split.", "Coordinates of k are in the reciprocal axes of the conventional cell.", "The remaining notes are on the crystal's structure and ground state.", "In a crystal of molecules, the gap in r²SCAN+rVV10 was typically 35 to 45% narrower than by G₀W₀ in our tests."], "structure": {"cell": {"a": 5.406, "b": 8.91, "c": 10.797, "alpha": 97.07, "beta": 99.69, "gamma": 99.98}, "sites": [["C", "2i", 0.0188, 0.2535, 0.1837], ["C", "2i", 0.0116, 0.5629, 0.2546], ["C", "2i", 0.1234, 0.7047, 0.7272], ["C", "2i", 0.126, 0.5493, 0.6899], ["C", "2i", 0.1519, 0.5185, 0.1643], ["C", "2i", 0.1598, 0.3641, 0.1281], ["C", "2i", 0.27, 0.9697, 0.3444], ["C", "2i", 0.2755, 0.3613, 0.5627], ["C", "2i", 0.3199, 0.322, 0.0329], ["C", "2i", 0.3695, 0.9985, 0.4705], ["C", "2i", 0.4018, 0.9341, 0.2373], ["H", "2i", -0.0111, 0.316, 0.7187], ["H", "2i", -0.0205, 0.8678, 0.8412], ["H", "2i", 0.0398, 0.1324, 0.9345], ["H", "2i", 0.0692, 0.9736, 0.3153], ["H", "2i", 0.083, 0.293, 0.525], ["H", "2i", 0.2317, 0.7915, 0.6845], ["H", "2i", 0.2432, 1.0239, 0.5349], ["H", "2i", 0.2828, 0.083, 0.0302], ["H", "2i", 0.2557, 0.6072, 0.1212], ["H", "2i", 0.3199, 0.138, 0.8886], ["H", "2i", 0.305, 0.3945, 0.9586], ["H", "2i", 0.3663, 0.3131, 0.6427], ["H", "2i", 0.3884, 0.3607, 0.4883], ["H", "2i", 0.522, 0.3382, 0.0777], ["O", "2i", 0.275, 0.9294, 0.1252], ["O", "2i", 0.2651, 0.5191, 0.6004], ["O", "2i", 0.3743, 0.0908, 0.743], ["N", "2i", 0.2376, 0.1595, 0.9694]], "relaxed_in": "r²SCAN+rVV10", "starting_structure": "a measured one from the Crystallography Open Database"}, "values": {"r²SCAN_gap_without_the_coupling_eV": 2.28, "r²SCAN_gap_with_the_coupling_eV": 2.28, "valence_top_at": "zone-boundary point k = (0, 0.5, 0)", "conduction_bottom_at": "zone-boundary point k = (0.5, −0.5, 0)", "valence_spin_splitting_meV": 0, "valence_spin_splitting_coefficient_α_eV_Å": 0, "conduction_spin_splitting_meV": 0, "conduction_spin_splitting_coefficient_α_eV_Å": 0}, "ground_state": {"method": "r²SCAN+rVV10", "program": "dft", "energy_above_hull_meV_per_atom": 173, "magnetic_order": "none"}, "notes_on_the_results": {"notes": ["Without the coupling, neither edge is a threefold level that lies clear of the other bands, so no split-off energy is given.", "The remaining notes are on the crystal's structure and ground state.", "Its volume ends 10% smaller than in the measured structure from which it began. The calculation leaves out thermal and zero-point expansion."]}, "run_times": {"this_property": ["r²SCAN single point, 2 runs (58 atoms): 7 s (20 k-points) and 16 s (84 k-points) on 16 vCPUs.", "r²SCAN single point with band energies, 3 runs (58 atoms, 20 k-points): from 11 s (bands at 45 k-points) to 21 s (bands at 15 k-points) on 16 vCPUs, summing to 48 s.", "r²SCAN+SOC single point with band energies (58 atoms, 20 k-points, with a search for the band edges over many further k-points): 17 s on 16 vCPUs (AMD EPYC).", "Together these used 23 vCPU-minutes."]}}